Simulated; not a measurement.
{"formula": "Ti4VO8", "space_group": "P1", "property": "Bader charges", "method": {"name": "r²SCAN+U (U = 1.4 eV on Ti and 1 eV on V), with Bader's analysis of the density", "program": "our DFT code", "known_error": "In our tests on over 100 crystals, our DFT code's and VASP's mean charges of an element differed by 0.01 e in the median, and by about 0.3 e at most, in perchlorates, where our DFT code's match a calculation with all the electrons."}, "notes": ["Sites are numbered by element in the order of the structure's list, and are given only where an element's atoms differ by 0.05 e or more.", "A Bader charge is not an oxidation state: in a salt it's usually smaller, and in an alloy it also counts how the atoms share the space.", "Our own script averages the atoms' charges, and gives any maximum of the density on a bond between two like atoms of a non-metal or metalloid to those atoms.", "The remaining notes are on the crystal's structure and ground state.", "In our tests on oxides, the gap in r²SCAN with a U missed measured ones by 0.5 eV on average, and was about as often too wide as too narrow.", "r²SCAN+U can choose the wrong magnetic order, or give one to a crystal that really has none.", "With a U, an order of the d orbitals can distort a crystal far more than it really does."], "structure": {"cell": {"a": 5.871, "b": 5.909, "c": 5.96, "alpha": 119.55, "beta": 118.81, "gamma": 90.3}, "sites": [["Ti", "1a", 0, 0, 0], ["Ti", "1a", 0.0239, 0.5285, 0.4903], ["Ti", "1a", 0.0529, 0.4919, 0.9843], ["Ti", "1a", 0.527, 0.0202, 0.4913], ["V", "1a", 0.5267, 0.508, 0.4905], ["O", "1a", 0.2498, 0.7675, 0.9913], ["O", "1a", 0.2534, 0.265, 0.0119], ["O", "1a", 0.2572, 0.7302, 0.4489], ["O", "1a", 0.2639, 0.2435, 0.4523], ["O", "1a", 0.7811, 0.7896, 0.5353], ["O", "1a", 0.798, 0.7412, 0.9685], ["O", "1a", 0.801, 0.2665, 0.9911], ["O", "1a", 0.8027, 0.296, 0.5287]], "relaxed_in": "r²SCAN+U (U = 1.4 eV on Ti and 1 eV on V)", "starting_structure": "a calculated one from the Alexandria database"}, "values": {"mean_charges_e": {"Ti": 2.15, "V": 1.66, "O": -1.28}, "charges_of_unlike_sites_e": {"Ti1": 2.27, "Ti2": 2.03, "Ti3": 2.27, "Ti4": 2.03, "O1": -1.3, "O2": -1.19, "O3": -1.32, "O4": -1.32, "O5": -1.32, "O6": -1.19, "O7": -1.3, "O8": -1.32}, "mean_basin_volumes_Å3": {"Ti": 7.8, "V": 8.7, "O": 13.7}}, "ground_state": {"method": "r²SCAN+U", "program": "our DFT code", "energy_above_hull_meV_per_atom": 152, "magnetic_order": "antiferromagnetic"}, "notes_on_the_results": {"notes": ["The remaining notes are on the crystal's structure and ground state.", "The crystal's relaxation began in space group C2/m with 13 atoms in the primitive cell, and didn't keep that symmetry."]}, "run_times": {"this_property": ["Our DFT code, r²SCAN+U single point with Bader charges (26 atoms, 150 k-points, spin-polarised): 2.6 min on 16 vCPUs (AMD EPYC)."]}}